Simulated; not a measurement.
{"formula": "C9H9BN6O3", "space_group": "P6_3/m", "property": "spin–orbit splittings at the band edges", "method": {"name": "r²SCAN with spin–orbit coupling", "program": "dft", "known_error": "In our tests on 11 semiconductors with no atom heavier than tellurium, r²SCAN's split-off energies were typically 5% under the measured ones (in Carrier and Wei, arXiv:cond-mat/0403409), while its gaps are usually too narrow, and its spin splittings have had only one test against measurement (Sakano et al., arXiv:1205.3005)."}, "notes": ["The bands, and so the gap, were made self-consistent with spin–orbit coupling, with no atom moved.", "The crystal has an inversion, which with time reversal keeps every level twofold, so no band's spins are split.", "The remaining notes are on the crystal's structure and ground state.", "A measured crystal that otherwise matches it is reported with a distortion to a lower symmetry, which the calculated one lacks.", "In a crystal of molecules, the gap in r²SCAN+rVV10 was typically 35 to 45% narrower than by G₀W₀ in our tests."], "structure": {"cell": {"a": 10.037, "c": 6.119}, "sites": [["C", "6h", 0.2988, 0.1072, 0.25], ["C", "6h", 0.367, 0.2636, 0.25], ["C", "6h", 0.5386, 0.1866, 0.25], ["H", "6h", 0.0191, 0.6757, 0.25], ["H", "6h", 0.1411, 0.4644, 0.25], ["H", "6h", 0.1776, 0.0234, 0.25], ["B", "2c", "1/3", "2/3", 0.25], ["O", "6h", 0.2543, 0.5094, 0.25], ["N", "6h", 0.4063, 0.0595, 0.25], ["N", "6h", 0.5233, 0.3151, 0.25]], "relaxed_in": "r²SCAN+rVV10", "starting_structure": "a measured one from the Crystallography Open Database"}, "values": {"r²SCAN_gap_without_the_coupling_eV": 3.73, "r²SCAN_gap_with_the_coupling_eV": 3.73, "valence_top_at": "K", "conduction_bottom_at": "K", "valence_spin_splitting_meV": 0, "valence_spin_splitting_coefficient_α_eV_Å": 0, "conduction_spin_splitting_meV": 0, "conduction_spin_splitting_coefficient_α_eV_Å": 0}, "ground_state": {"method": "r²SCAN+rVV10", "program": "dft", "energy_above_hull_meV_per_atom": 195, "magnetic_order": "none"}, "notes_on_the_results": {"notes": ["Without the coupling, neither edge is a threefold level that lies clear of the other bands, so no split-off energy is given.", "The remaining notes are on the crystal's structure and ground state.", "Its volume ends 5% smaller than in the measured structure from which it began. The calculation leaves out thermal and zero-point expansion.", "The crystal's relaxation began in space group P-3 with 56 atoms in the primitive cell, and ended within 0.03 Å of the higher symmetry of space group P6_3/m."]}, "run_times": {"this_property": ["r²SCAN single point, 2 runs (56 atoms): 7 s (24 k-points) and 9 s (72 k-points) on 16 vCPUs (AMD EPYC).", "r²SCAN single point with band energies, 2 runs (56 atoms, 24 k-points): 11 s (bands at 33 k-points) and 19 s (bands at 43 k-points) on 16 vCPUs (AMD EPYC).", "r²SCAN+SOC single point with band energies (56 atoms, 24 k-points, with a search for the band edges over many further k-points): 24 s on 16 vCPUs (AMD EPYC).", "Together these used 19 vCPU-minutes."]}}